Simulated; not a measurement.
{"formula": "Ti3BiN", "space_group": "Cmcm", "property": "optical response and colour of a metal", "method": {"name": "r²SCAN", "program": "dft", "known_error": "In our tests on 21 metals, its reflectance near 633 nm missed the measured one by 4 percentage points in the median, but by 19 to 28 in copper, TiN and AuAl₂, and in an earlier test by 38 in VN."}, "notes": ["The spectrum is that of independent particles, without local fields or spin–orbit coupling. The free electrons' damping isn't calculated, but taken as 0.1 eV. The transitions between bands are smeared by 0.1 eV, and their lifetimes, which would smooth peaks and dips, are left out.", "A reflectance is a flat surface's at normal incidence, and the colour is that of its mirror reflection in daylight. They and ε are means over polarisations. The film is free-standing and has that mean ε, and the sunlight is AM1.5G. The sphere is far smaller than the wavelength, and a value for a range is a mean over photon energy.", "The lowest plasmon is taken as the first energy at which ε₁ rises through zero with an ε₂ under 2, or under 5 if that zero is sharp. The strongest peak of energy loss can lie far higher. Over 8 eV ε₁ often grazes zero, so the plasmon can be many eV wide, and another zero could have counted. Its energy hasn't been tested against measurement."], "values": {"unscreened_plasma_energy_of_free_electrons_eV": 3.13, "least_unscreened_plasma_energy_over_polarisations_eV": 2.28, "polarisation_of_plasmon_and_onset": "along a", "lowest_plasmon_eV": 16.46, "interband_onset_eV": null, "reflectance_percent": {"450 nm": 48, "550 nm": 47, "633 nm": 50, "650 nm": 50}, "permittivity_at_633_nm": {"ε1": 1.2, "ε2": 16}, "interband_ε2": {"0.5 eV": 54, "0.75 eV": 58, "1 eV": 40, "1.25 eV": 28, "1.5 eV": 24, "2 eV": 16, "3 eV": 15, "5 eV": 9.5}, "colour_CIELAB": {"L*": 75, "a*": 1, "b*": -1, "C*": 2}, "sunlight_absorbed_by_an_opaque_piece_percent": 44, "daylight_through_a_10_nm_film_percent": 27, "width_of_hyperbolic_range_eV": 0.0, "absorption_of_a_small_sphere_in_water_um2_per_um3": {"400 to 700 nm": 15, "700 to 1350 nm": 5.5}, "mean_interband_ε2_from_800_to_2500_nm": 41}, "structure": {"cell": {"a": 3.218, "b": 12.563, "c": 7.921}, "sites": [["Ti", "4c", 0, 0.0434, 0.25], ["Ti", "8f", 0, 0.3994, 0.0621], ["Bi", "4c", 0, 0.7374, 0.25], ["N", "4a", 0, 0, 0]], "relaxed_in": "r²SCAN", "starting_structure": "a calculated one from the Open Quantum Materials Database"}, "ground_state": {"method": "r²SCAN", "program": "dft", "energy_above_hull_meV_per_atom": 51, "magnetic_order": "none"}, "notes_on_the_results": {"notes": ["The free electrons' plasma energy is 3.13 eV (4.2 along a, 2.3 along b and 2.6 along c). The plasmon is given for light polarised along a, where the crystal conducts best. That polarisation's ε₁ first rises through zero at 1.34 eV, but with an ε₂ of 25 that is too damped to count as a plasmon. The lowest zero that is sharp, or has little loss, is the plasmon at 16.46 eV.", "Up to 8 eV, the mean ε₂ of the transitions between bands has a local peak of 63 at 0.6 eV. For light polarised along a, the ε₂ of the transitions between bands is already over 1 at 0.3 eV, the lowest energy that is looked at, so no onset is given. A clear window, in which it stays under 1 just above the plasmon, is looked for only where the plasmon lies under 5 eV.", "At 633 nm, by axis, ε is −1.9 + 16i along a, 3.6 + 16i along b and 1.9 + 18i along c. Depending on the polarisation, it reflects 52% along a, 46% along b and 50% along c, a contrast of 6 points.", "The absorption of a small sphere of it in water has no strong, clear peak between 0.5 and 5 eV, but rises to 55 μm² per μm³ by 5 eV. The sphere's plasmon needs ε₁ near −3.5 and a small ε₂.", "From 2.70 eV to 4.13 eV, ε₁ is negative for one polarisation and positive for another, and that is the widest of several such stretches. But to count as hyperbolic it has to be larger in size than ε₂ in both, and no such range is 0.05 eV wide. Within that stretch it comes nearest at 4.01 eV, where ε is −1.8 + 11i along a, 2.4 + 14i along b and 1.1 + 13i along c."]}, "run_times": {"this_property": ["r²SCAN single point with independent-particle optics (10 atoms, 432 k-points, 216-point k-mesh for the optics, 137 bands, k·p interpolation between the k-points): 2.1 min on 4 vCPUs (AMD EPYC)."]}}